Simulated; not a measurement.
{"material": "amorphous SiO₂/largely crystalline HfO₂ with an oxide layer of 50% La and 50% Zr, at 3.6×10¹⁴ cations/cm²", "family": "thinner and thicker dipole layers between amorphous silica and largely crystalline hafnia", "design": {"dopant": "La", "codopant": "Zr", "share": 50, "cations": 4}, "added_cations_1e14_per_cm2": {"La": 1.81, "Zr": 1.81}, "method": "Learned potentials made this structure. NEP89 quenched the two films, and PET-MAD relaxed them, and then, with every mass set to 25 u, melted the middle of the stack at 5000 K, held it at 3200 K for 4.5 ps, cooled it to 1400 K in 9 ps and then to 100 K, and relaxed it. r²SCAN at 500 eV (PAW, Γ point, dipole correction) then relaxed it for up to 12 steps, towards 0.12 eV/Å. Atoms tagged 0 stayed where the potentials put them, and those tagged 2 moved as one body. The undoped stacks' and crystalline oxides' values were calculated beforehand in the DFT code, with the same PAW files. A threshold shift is the vacuum step of a blank, which is the same stack with a layer of HfO₂, less this stack's. The blank's layer has as many cations as this one. What HSE06 adds to the blank is taken from a blank with eight. No cell was tested for whether bonds still join the silica to the hafnia.", "check_against_measurements": "At this dose the method failed its check. With La, Al and Y, mean shifts from the blank were 0.165 V off, where predicting no shift gives 0.166, though the three came out in the measured order. From the stack with no layer, which wasn't the check's zero, they were 0.05 V off. The measured values were interpolated or scaled from other doses, and the other elements and quantities are unchecked at this one. Measured with La alone, in other stacks: −55 mV for each 10¹⁴/cm² (Suarez-Segovia et al., IEEE Electron Device Letters), and −0.35 V from a cap of unknown dose (Sato et al., VLSI Symposium 2008). No measured shift was compared for Zr.", "limits": "There is no silicon channel, gate metal or fixed charge, and the layer was put at the interface by hand. The potentials have no explicit long-range electrostatics. PET-MAD's energies favour large dipoles more than r²SCAN's do, so it probably exaggerates differences between layers. The slab's free faces can set its gap. The melt's height is fixed by an assumed volume for each oxide, which the added thickness mostly repeats.", "note": "This is one small glass. Its step scatters from glass to glass by 0.6 to 1.2 V, depending on the layer, so only the mean of many is a prediction. A state's shares are as the DFT code divides it among the atoms, and another division would give other shares.", "zero_of_the_shifts": "The blank only adds HfO₂ to HfO₂, which should shift nothing, yet its vacuum step lies 0.21 ± 0.05 V from that of the stack with no layer, for an unknown cause. So the zero of these shifts is unsure by about that much, and those from the blank were mostly more negative than the measured ones.", "threshold_shift_of_all_cells_V": {"mean": -0.257, "standard_error": 0.071, "cells": 127, "mean_from_the_stack_with_no_layer": -0.046}, "r2SCAN": {"vacuum_step_hafnia_less_silica_eV": -1.051, "slab_gap_eV": 4.539, "highest_filled_state_shares": {"O": 0.95, "Si": 0.0, "Hf": 0.04, "Zr": 0.0, "La": 0.0}, "lowest_empty_state_shares": {"O": 0.35, "Si": 0.01, "Hf": 0.31, "Zr": 0.32, "La": 0.01}, "threshold_shift_V": -0.363, "largest_force_left_eV_per_angstrom": 0.1, "dopants": {"La": {"effective_coordination_number": 5.05, "oxygen_bond_angstrom": 2.425, "share_of_its_oxygens_on_Si": 0.5, "share_of_its_oxygens_on_Hf": 0.5}, "Zr": {"effective_coordination_number": 4.72, "oxygen_bond_angstrom": 2.073, "share_of_its_oxygens_on_Si": 0.36, "share_of_its_oxygens_on_Hf": 0.82}}, "Si_O_Si_bridges": 44, "oxygens_on_one_Si": 8, "O_O_bonds": 0}, "structure_from_the_learned_potentials": {"cell_angstrom": [10.5, 10.5, 28.0], "elements": "O O O O O Si Si Si Si O Si Si O O O O O O O O Si Si O O Si Si O O O O Si O O Si Si O O Si O O Si Si Si Si O Si O O O O O O Si Si O O O Si O O O O O Si O O O O O Si O O Hf O Hf Hf Hf Hf O O O O O O O O O O O Hf O O O O O O O O O O O O O O Hf Hf Hf O O O O O Hf Hf Hf O O O O O Hf Hf Hf Hf Hf Hf O Hf O Hf Hf O O O O O Hf Hf O O Hf O O O Zr O O O Zr La O O La O O", "tags": "01101001111001001110010101100011110000111111101110000111000000000011100122111121112121122122212112121221121221212121121212212222112211112122211211111111111", "positions_angstrom": [[1.5, 6.109, 8.749], [1.361, 3.055, 12.28], [0.512, 0.77, 11.781], [9.453, 1.032, 5.422], [0.621, 7.193, 12.711], [4.208, 8.184, 6.427], [9.647, 2.476, 6.217], [10.264, 6.259, 13.71], [0.317, 8.106, 11.439], [4.233, 9.472, 11.077], [8.149, 4.434, 9.626], [3.072, 6.487, 8.615], [7.533, 4.379, 8.118], [10.332, 6.92, 15.143], [8.498, 3.562, 5.803], [2.8, 2.696, 7.741], [2.379, 1.578, 10.15], [1.165, 10.434, 15.178], [6.946, 7.581, 12.344], [9.347, 2.106, 7.78], [7.524, 4.675, 6.532], [0.604, 3.319, 13.715], [7.769, 8.031, 7.86], [4.333, 3.824, 13.958], [6.704, 9.218, 7.89], [10.443, 6.366, 8.958], [8.871, 5.863, 13.017], [3.265, 4.152, 5.657], [8.193, 6.123, 6.147], [9.105, 8.671, 5.62], [1.886, 1.6, 11.731], [6.391, 2.627, 12.579], [9.225, 0.451, 9.891], [7.202, 1.906, 11.402], [9.963, 10.041, 5.933], [0.976, 9.902, 5.414], [5.645, 8.907, 6.705], [2.952, 1.328, 8.606], [6.172, 0.813, 10.796], [2.868, 1.055, 12.902], [7.439, 6.077, 12.249], [3.303, 8.073, 11.236], [9.57, 0.231, 11.444], [5.903, 3.736, 13.665], [9.671, 4.955, 9.257], [2.338, 2.895, 6.184], [9.666, 9.179, 11.829], [3.577, 6.9, 10.12], [7.54, 5.478, 10.712], [3.351, 7.867, 7.78], [0.69, 3.065, 6.052], [9.98, 10.101, 7.555], [4.397, 5.188, 6.295], [5.15, 10.331, 10.02], [5.936, 9.135, 9.294], [6.384, 5.166, 13.103], [5.934, 4.643, 6.092], [2.359, 10.478, 6.029], [3.961, 5.355, 7.863], [3.424, 9.337, 5.607], [2.252, 0.192, 7.661], [2.692, 1.472, 5.434], [4.458, 0.77, 8.869], [8.807, 7.499, 6.754], [10.143, 7.243, 7.617], [4.354, 6.725, 5.68], [10.148, 7.284, 10.235], [8.351, 1.018, 12.193], [7.873, 2.948, 10.326], [9.003, 0.622, 8.337], [7.481, 0.161, 7.907], [1.783, 8.651, 11.0], [4.059, 5.07, 22.157], [5.209, 3.319, 22.582], [8.173, 8.642, 18.421], [5.718, 3.396, 17.224], [0.254, 6.858, 17.098], [0.457, 10.216, 17.101], [10.459, 3.329, 22.586], [1.696, 10.287, 18.916], [4.174, 6.965, 18.317], [1.684, 3.421, 18.824], [2.767, 3.327, 22.533], [1.522, 2.876, 14.999], [5.529, 5.07, 20.768], [9.63, 1.592, 16.574], [6.905, 6.865, 18.905], [5.528, 8.572, 20.766], [10.455, 10.328, 22.581], [5.742, 0.014, 16.676], [8.013, 10.326, 22.532], [8.055, 8.576, 20.574], [5.53, 1.573, 20.763], [4.316, 10.165, 15.251], [2.764, 10.324, 22.529], [9.383, 6.84, 18.609], [0.723, 4.942, 13.807], [2.808, 1.579, 20.574], [4.466, 1.792, 16.709], [2.806, 8.577, 20.569], [1.81, 1.515, 17.07], [5.206, 10.322, 22.579], [5.204, 6.82, 22.581], [9.524, 3.216, 18.636], [5.749, 6.718, 17.068], [1.394, 10.328, 21.056], [3.216, 1.523, 18.458], [8.057, 5.074, 20.577], [10.455, 6.825, 22.582], [4.192, 10.162, 18.15], [8.012, 6.829, 22.532], [7.057, 1.683, 16.951], [6.647, 3.323, 21.056], [8.377, 1.533, 18.521], [1.397, 3.329, 21.058], [4.23, 3.334, 18.696], [6.999, 5.106, 16.996], [8.059, 1.578, 20.575], [6.927, 10.379, 18.861], [8.016, 3.326, 22.533], [3.047, 5.092, 18.401], [4.056, 8.572, 22.155], [9.307, 8.575, 22.16], [8.394, 5.039, 18.468], [6.643, 6.822, 21.057], [9.31, 5.075, 22.161], [2.762, 6.827, 22.525], [4.062, 1.572, 22.157], [1.666, 6.757, 18.918], [0.522, 3.334, 17.133], [6.645, 10.324, 21.056], [0.278, 8.577, 20.77], [6.931, 3.342, 18.91], [6.661, 3.24, 15.044], [1.682, 8.478, 16.976], [1.803, 5.152, 16.786], [9.31, 1.578, 22.161], [2.926, 8.566, 18.515], [0.28, 1.581, 20.77], [2.808, 5.072, 20.572], [1.392, 6.826, 21.053], [9.798, 4.952, 16.931], [9.496, 10.4, 18.655], [0.278, 5.076, 20.768], [8.148, 1.767, 15.056], [9.607, 2.758, 13.961], [4.449, 4.972, 16.77], [6.624, 8.616, 16.943], [2.718, 1.007, 14.963], [3.25, 5.666, 14.621], [9.603, 8.673, 16.928], [3.645, 7.528, 12.711], [5.522, 8.761, 13.612], [7.043, 0.136, 14.921], [4.977, 7.136, 15.244]]}, "structure_after_r2SCAN": {"cell_angstrom": [10.5, 10.5, 28.0], "elements": "O O O O O Si Si Si Si O Si Si O O O O O O O O Si Si O O Si Si O O O O Si O O Si Si O O Si O O Si Si Si Si O Si O O O O O O Si Si O O O Si O O O O O Si O O O O O Si O O Hf O Hf Hf Hf Hf O O O O O O O O O O O Hf O O O O O O O O O O O O O O Hf Hf Hf O O O O O Hf Hf Hf O O O O O Hf Hf Hf Hf Hf Hf O Hf O Hf Hf O O O O O Hf Hf O O Hf O O O Zr O O O Zr La O O La O O", "tags": "01101001111001001110010101100011110000111111101110000111000000000011100122111121112121122122212112121221121221212121121212212222112211112122211211111111111", "positions_angstrom": [[1.5, 6.109, 8.749], [1.352, 3.252, 12.065], [0.527, 0.917, 11.799], [9.453, 1.032, 5.422], [0.73, 7.326, 12.545], [4.208, 8.184, 6.427], [9.647, 2.476, 6.217], [10.276, 6.465, 13.521], [0.356, 8.25, 11.312], [4.247, 9.562, 11.042], [8.169, 4.496, 9.6], [3.072, 6.487, 8.615], [7.533, 4.379, 8.118], [10.321, 7.181, 14.918], [8.498, 3.562, 5.803], [2.8, 2.696, 7.741], [2.336, 1.628, 10.08], [1.302, 10.701, 14.928], [6.927, 7.773, 12.122], [9.347, 2.106, 7.78], [7.524, 4.675, 6.532], [0.612, 3.541, 13.499], [7.769, 8.031, 7.86], [4.331, 3.987, 13.77], [6.704, 9.218, 7.89], [10.452, 6.397, 8.959], [8.88, 6.1, 12.822], [3.265, 4.152, 5.657], [8.193, 6.123, 6.147], [9.105, 8.671, 5.62], [1.886, 1.766, 11.641], [6.341, 2.761, 12.407], [9.234, 0.525, 9.893], [7.227, 1.987, 11.334], [9.963, 10.041, 5.933], [0.976, 9.902, 5.414], [5.645, 8.907, 6.705], [2.952, 1.328, 8.606], [6.251, 0.838, 10.742], [2.962, 1.311, 12.744], [7.432, 6.275, 12.08], [3.291, 8.181, 11.147], [9.6, 0.351, 11.444], [5.894, 3.92, 13.462], [9.696, 4.988, 9.261], [2.338, 2.895, 6.184], [9.714, 9.295, 11.791], [3.577, 6.941, 10.11], [7.522, 5.598, 10.581], [3.351, 7.867, 7.78], [0.69, 3.065, 6.052], [9.98, 10.101, 7.555], [4.397, 5.188, 6.295], [5.199, 10.368, 9.991], [5.943, 9.135, 9.292], [6.383, 5.349, 12.92], [5.934, 4.643, 6.092], [2.359, 10.478, 6.029], [3.961, 5.355, 7.863], [3.424, 9.337, 5.607], [2.252, 0.192, 7.661], [2.692, 1.472, 5.434], [4.458, 0.77, 8.869], [8.807, 7.499, 6.754], [10.143, 7.243, 7.617], [4.354, 6.725, 5.68], [10.133, 7.39, 10.17], [8.369, 1.138, 12.19], [7.939, 3.018, 10.298], [9.003, 0.622, 8.337], [7.481, 0.161, 7.907], [1.804, 8.798, 10.816], [4.184, 5.353, 21.845], [5.334, 3.602, 22.269], [8.29, 8.91, 18.118], [5.825, 3.667, 16.931], [0.36, 7.135, 16.836], [0.563, 10.481, 16.815], [10.584, 3.612, 22.273], [1.798, 10.555, 18.612], [4.282, 7.257, 17.998], [1.806, 3.709, 18.514], [2.892, 3.61, 22.22], [1.535, 3.107, 14.767], [5.655, 5.353, 20.456], [9.712, 1.834, 16.282], [7.021, 7.122, 18.598], [5.654, 8.855, 20.453], [10.581, 10.611, 22.268], [5.855, 0.269, 16.466], [8.139, 10.609, 22.219], [8.181, 8.859, 20.262], [5.655, 1.856, 20.45], [4.393, 10.383, 15.068], [2.889, 10.606, 22.216], [9.491, 7.118, 18.324], [0.717, 5.149, 13.631], [2.933, 1.862, 20.261], [4.554, 2.061, 16.424], [2.932, 8.86, 20.256], [1.908, 1.792, 16.81], [5.331, 10.605, 22.266], [5.329, 7.103, 22.268], [9.646, 3.478, 18.34], [5.864, 6.976, 16.772], [1.52, 10.611, 20.743], [3.324, 1.82, 18.179], [8.182, 5.357, 20.264], [10.58, 7.108, 22.269], [4.298, 10.452, 17.91], [8.137, 7.112, 22.219], [7.148, 1.939, 16.676], [6.773, 3.606, 20.744], [8.5, 1.808, 18.216], [1.523, 3.612, 20.745], [4.351, 3.615, 18.413], [7.115, 5.368, 16.677], [8.184, 1.861, 20.262], [7.025, 10.655, 18.544], [8.141, 3.609, 22.22], [3.161, 5.378, 18.098], [4.182, 8.854, 21.842], [9.432, 8.858, 21.847], [8.498, 5.31, 18.162], [6.769, 7.105, 20.744], [9.435, 5.358, 21.848], [2.888, 7.11, 22.212], [4.187, 1.855, 21.844], [1.783, 7.036, 18.619], [0.625, 3.608, 16.836], [6.77, 10.607, 20.743], [0.404, 8.86, 20.457], [7.055, 3.624, 18.602], [6.705, 3.455, 14.809], [1.793, 8.738, 16.677], [1.907, 5.45, 16.486], [9.436, 1.86, 21.848], [3.039, 8.851, 18.21], [0.405, 1.864, 20.457], [2.933, 5.355, 20.259], [1.518, 7.109, 20.74], [9.91, 5.224, 16.661], [9.598, 10.67, 18.38], [0.404, 5.359, 20.455], [8.2, 1.972, 14.786], [9.607, 3.01, 13.696], [4.558, 5.242, 16.495], [6.734, 8.87, 16.657], [2.861, 1.285, 14.787], [3.308, 5.93, 14.356], [9.71, 8.955, 16.646], [3.608, 7.688, 12.636], [5.57, 9.034, 13.419], [7.082, 0.35, 14.679], [5.085, 7.378, 14.969]]}, "run_times": ["melt and quench of 2 cells with the learned potential PET-MAD, 64 runs (155 atoms): 3,767 to 5,596 s each on 4 vCPUs (AMD EPYC, Intel Xeon).", "r²SCAN relaxation, 128 runs (155 atoms): 109 to 782 s each on 16 vCPUs (AMD EPYC, Intel Xeon).", "HSE06 single point, 3 runs (155 atoms): 532 to 714 s each on 16 vCPUs (AMD EPYC, Intel Xeon)."]}